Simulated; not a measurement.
{"formula": "Sc2MnGeC", "space_group": "P4/mmm", "property": "optical response and colour of a metal", "method": {"name": "r²SCAN", "program": "dft", "known_error": "In our tests on 21 metals, its reflectance near 633 nm missed the measured one by 4 percentage points in the median, but by 19 to 28 in copper, TiN and AuAl₂, and in an earlier test by 38 in VN."}, "notes": ["The spectrum is that of independent particles, without local fields or spin–orbit coupling. The free electrons' damping isn't calculated, but taken as 0.1 eV. The transitions between bands are smeared by 0.1 eV, and their lifetimes, which would smooth peaks and dips, are left out.", "A reflectance is a flat surface's at normal incidence, and the colour is that of its mirror reflection in daylight. They and ε are means over polarisations. The film is free-standing and has that mean ε, and the sunlight is AM1.5G. The sphere is far smaller than the wavelength, and a value for a range is a mean over photon energy. The dip is the lowest clear local minimum from 390 to 750 nm, and its place is only rough.", "These are the figures of the magnetic order that is given, and can change much with that order. The plasma energy and colour can be far off if the moments are false. Its magnetic order, with its orbitals, has less symmetry than the structure, and so adds to any difference between polarisations. Domains, or warmth, would average that part out.", "The lowest plasmon is taken as the first energy at which ε₁ rises through zero with an ε₂ under 2, or under 5 if that zero is sharp. The strongest peak of energy loss can lie far higher. Over 8 eV ε₁ often grazes zero, so the plasmon can be many eV wide, and another zero could have counted. Its energy hasn't been tested against measurement.", "The remaining notes are on the crystal's structure and ground state.", "r²SCAN can give a metal moments that are too large, or that the real one lacks, and can choose the wrong order."], "caution": "The crystal's structure or ground state is in some doubt; see the notes after the results.", "values": {"unscreened_plasma_energy_of_free_electrons_eV": 1.75, "polarisation_of_plasmon_and_onset": "along c", "lowest_plasmon_eV": 15.18, "interband_onset_eV": null, "reflectance_percent": {"450 nm": 46, "550 nm": 44, "633 nm": 45, "650 nm": 46}, "permittivity_at_633_nm": {"ε1": 3.6, "ε2": 14}, "dip_in_reflectance": {"wavelength_nm": 580, "reflectance_percent": 43}, "interband_ε2": {"0.5 eV": 43, "0.75 eV": 35, "1 eV": 31, "1.25 eV": 30, "1.5 eV": 18, "2 eV": 14, "3 eV": 14, "5 eV": 8.2}, "colour_CIELAB": {"L*": 72, "a*": 0, "b*": -2, "C*": 2}, "sunlight_absorbed_by_an_opaque_piece_percent": 50, "daylight_through_a_10_nm_film_percent": 30, "width_of_hyperbolic_range_eV": null, "absorption_of_a_small_sphere_in_water_um2_per_um3": {"400 to 700 nm": 14, "700 to 1350 nm": 5.7}, "mean_interband_ε2_from_800_to_2500_nm": 31}, "structure": {"cell": {"a": 4.488, "c": 3.974}, "sites": [["Sc", "2e", 0, 0.5, 0.5], ["Mn", "1a", 0, 0, 0], ["Ge", "1c", 0.5, 0.5, 0], ["C", "1b", 0, 0, 0.5]], "relaxed_in": "r²SCAN", "starting_structure": "a calculated one from the Alexandria database"}, "ground_state": {"method": "r²SCAN", "program": "dft", "energy_above_hull_meV_per_atom": 0, "magnetic_order": "antiferromagnetic"}, "notes_on_the_results": {"notes": ["The free electrons' plasma energy is 1.75 eV (1.6 across c and 1.9 along c). The plasmon is given for light polarised along c, where the crystal conducts best. That polarisation's ε₁ first rises through zero at 0.26 eV, but with an ε₂ of 68 that is too damped to count as a plasmon. The lowest zero that is sharp, or has little loss, is the plasmon at 15.18 eV.", "For light polarised along c, the ε₂ of the transitions between bands is already over 1 at 0.3 eV, the lowest energy that is looked at, so no onset is given. A clear window, in which it stays under 1 just above the plasmon, is looked for only where the plasmon lies under 5 eV.", "At 633 nm, by axis, ε is 2.2 + 16i across c and 6.4 + 12i along c. Depending on the polarisation, the reflectance runs from 39 to 50%, a contrast of 11 points.", "The absorption of a small sphere of it in water has no strong, clear peak between 0.5 and 5 eV, but rises to 64 μm² per μm³ by 5 eV. The sphere's plasmon needs ε₁ near −3.5 and a small ε₂.", "From 1.23 eV to 1.63 eV, ε₁ is negative for one polarisation and positive for another, and that is the widest of several such stretches. But to count as hyperbolic it has to be larger in size than ε₂ in both, and no such range is 0.05 eV wide. Within that stretch it comes nearest at 1.45 eV, where ε is −0.14 + 21i across c and 3.9 + 14i along c.", "The order of its spins splits polarisations that the structure makes alike, so its contrast between polarisations and any hyperbolic range may owe something to that order, and aren't given as values.", "The remaining notes are on the crystal's structure and ground state.", "In its magnetic order, a distortion strains the crystal by up to 0.3%, which is averaged out in the structure that is given."]}, "run_times": {"this_property": ["r²SCAN single point with independent-particle optics (10 atoms, 540 k-points, 135 bands, k·p interpolation between the k-points, spin-polarised): 79 s on 16 vCPUs (AMD EPYC)."]}}